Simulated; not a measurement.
{"formula": "C10H6CoN6NaO8", "space_group": "P-1", "property": "magnetic ground state among collinear orders", "method": {"name": "r²SCAN+rVV10", "program": "dft", "known_error": "On insulators without a U in our tests, it told rightly whether a magnet has a net moment or is an antiferromagnet in 124 of 135, missed measured ordered moments by 0.4 μB on average, and gave an order to 9 of 22 that really have none. Its competing phases and elements may have used one too. Put on one zero, their energies agreed within 0.13 meV per atom in nine of ten, but about one magnetic run in fifty ended in another state."}, "notes": ["The gap in r²SCAN+rVV10 is typically 20 to 30% too narrow, by our tests."], "values": {"magnetic_order": "none", "kind_of_order_is_decided_in_this_method": true, "net_moment_μB_per_formula_unit": 0.0}, "structure": {"cell": {"a": 6.057, "b": 7.029, "c": 8.81, "alpha": 98.58, "beta": 100.79, "gamma": 112.69}, "sites": [["Na", "1a", 0, 0, 0], ["Co", "1f", 0.5, 0, 0.5], ["C", "2i", 0.0483, 0.6124, 0.3449], ["C", "2i", 0.0748, 0.5786, 0.7719], ["C", "2i", 0.2644, 0.4943, 0.1322], ["C", "2i", 0.3573, 0.1494, 0.7434], ["C", "2i", 0.3896, 0.6863, 0.2446], ["O", "2i", 0.2456, 0.1708, 0.8433], ["O", "2i", 0.2751, 0.9884, 0.6235], ["O", "2i", 0.3084, 0.2857, 0.4319], ["O", "2i", 0.3429, 0.107, 0.2247], ["N", "2i", 0.033, 0.3605, 0.1242], ["N", "2i", 0.2811, 0.7402, 0.3525], ["N", "2i", 0.3655, 0.1501, 0.3702], ["H", "2i", 0.0364, 0.3364, 0.569], ["H", "2i", 0.2643, 0.6852, 0.7795], ["H", "2i", 0.3509, 0.4457, 0.0464]], "relaxed_in": "r²SCAN+rVV10", "starting_structure": "a measured one from the Crystallography Open Database"}, "ground_state": {"method": "r²SCAN+rVV10", "program": "dft", "energy_above_hull_meV_per_atom": 346}, "notes_on_the_results": {"notes": ["No moments survive from a start with parallel spins."]}}